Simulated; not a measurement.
{"formula": "Ti3SnO8", "space_group": "P2", "property": "surface energy and band edges", "of": {"face": "(0 1 0)", "terminations": ["2 O, with Sn at 0.29 Å beneath it as cut", "2 O, with Ti at 0.38 Å and Ti at 1.19 Å beneath it as cut"]}, "method": {"name": "r²SCAN on a slab", "program": "dft"}, "notes": ["The cut breaks 8.7 Sn–O (2.11 Å) and 8.7 Ti–O (2.16 Å) bonds per nm², for the two new faces together.", "The slab's two sides differ, so its energy and stress are their means, and any pair of numbers is in the order of the terminations.", "The slab is bare and stoichiometric. A learned potential (PET-OMat) chose its cut.", "The values leave out spin–orbit coupling.", "The remaining notes are on the crystal's structure and ground state.", "The gap in r²SCAN is typically 20 to 30% too narrow, by our tests."], "caution": "Some of these results are doubtful; see the notes after them.", "structure": {"cell": {"a": 4.599, "b": 5.589, "c": 4.97, "beta": 90.49}, "sites": [["Ti", "1a", 0, 0, 0], ["Ti", "1b", 0, 0.658, 0.5], ["Ti", "1c", 0.5, 0.5131, 0], ["Sn", "1d", 0.5, 0.1578, 0.5], ["O", "2e", 0.2188, 0.9296, 0.6772], ["O", "2e", 0.2324, 0.7054, 0.175], ["O", "2e", 0.2651, 0.2091, 0.155], ["O", "2e", 0.2694, 0.4453, 0.6739]], "relaxed_in": "r²SCAN", "starting_structure": "a calculated one from the Alexandria database", "slab": {"atoms": 36, "thickness_A": 16.8, "surface_cell": {"a": 4.6, "b": 4.97, "gamma": 90.5}}}, "values": {"mean_surface_energy_J_per_m2": null, "ionisation_energy_eV": null, "electron_affinity_eV": null}, "ground_state": {"method": "r²SCAN", "program": "dft", "energy_above_hull_meV_per_atom": 23, "magnetic_order": "none"}, "notes_on_the_results": {"notes": ["As cut, the slab has an electric field inside, from a polar cut or from charge that passes between its sides, and it wasn't relaxed. Another termination of this face needn't have one. Such a field tilts a slab's levels, and makes its energy depend on its thickness. So its figures are unreliable, and none is given as a value."], "on_the_method": {"known_error": "None applies, since it gives no value."}}, "run_times": {"this_property": ["The learned potential PET-OMat, first guess at the structure, which DFT may not use (12 atoms): 7 s on 4 vCPUs (Intel Xeon).", "The learned potential PET-OMat, screening and relaxations of candidate slabs, 5 runs (at most 128 atoms): from 84 s (1 face) to 8.1 min (13 faces) on 16 vCPUs, summing to 15 min.", "r²SCAN single point, 17 runs: from 16 s (36 atoms, 25 k-points, cell with vacuum) to 3.7 min (72 atoms, 72 k-points, cell with vacuum) on 16 vCPUs (AMD EPYC), summing to 17 min.", "r²SCAN single point, 7 runs: from 11 s (12 atoms, 100 k-points) to 38 s (12 atoms, 81 k-points) on 4 vCPUs, summing to 2.6 min.", "r²SCAN relaxation in a fixed cell, 4 runs (12 k-points, cell with vacuum): from 13 s (36 atoms, 5 steps) to 47 s (60 atoms, 7 steps) on 16 vCPUs (AMD EPYC), summing to 2.2 min.", "r²SCAN single point with band energies, 2 runs (60 atoms, 20 k-points, bands at 38 k-points, cell with vacuum): 81 s each on 16 vCPUs (AMD EPYC).", "r²SCAN single point with band energies, 2 runs (12 atoms, bands at 1 k-point): 9 s (54 k-points) and 12 s (72 k-points) on 4 vCPUs (AMD EPYC).", "HSE06 single point with band energies (12 atoms, 72 k-points, bands at 2 k-points): 22 s on 16 vCPUs (AMD EPYC).", "HSE06 single point, 2 runs (36 atoms, 9 k-points, cell with vacuum): 9.2 to 10 min each on 16 vCPUs (AMD EPYC).", "Together these used 15 vCPU-hours.", "These runs were for 6 cuts of its faces together."]}}